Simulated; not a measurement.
{"formula": "CsMgF3", "space_group": "Pm-3m", "property": "Seebeck coefficient against doping and temperature", "of": {"carriers": "holes"}, "method": {"name": "Boltzmann equation at a constant relaxation time, on r²SCAN's bands with spin–orbit coupling", "program": "The DFT code and BoltzTraP2 26.3.1", "known_error": "In our only tests with gaps over 1 eV in r²SCAN, on three oxides and TiCoSb, whose gaps reach 2.2 eV, it fell short of all 14 measured coefficients, typically by a third."}, "notes": ["BoltzTraP2 interpolated the bands from 83 k-points that symmetry leaves distinct, and misses further points near the edges by about 1 meV.", "Each mass is that of one parabolic band with as many holes and the same conductivity or Seebeck coefficient.", "While one sign of carrier conducts, the coefficient depends on how the relaxation time changes with energy, and not on its length. The second set of values has scattering in proportion to the density of states, which in doped crystals missed measurements by more, nearly always falling short, and sometimes had the wrong sign.", "Doping only moves the Fermi level in the static crystal's bands, which is crude at 10²¹ per cm³. Phonon drag and polarons are left out, and whether the crystal can be so doped or so heated isn't calculated.", "The remaining notes are on the crystal's structure and ground state.", "A real form can lie above another if it is made at high pressure or temperature. DFT can also misrank two forms, as r²SCAN puts rutile above anatase, and hcp Co above bcc.", "The gap of a halide in r²SCAN is typically 25 to 35% too narrow, by our tests."], "caution": "Some of these results are doubtful; see the notes after them.", "structure": {"cell": {"a": 4.193}, "sites": [["Cs", "1a", 0, 0, 0], ["Mg", "1b", 0.5, 0.5, 0.5], ["F", "3c", 0, 0.5, 0.5]], "relaxed_in": "r²SCAN", "starting_structure": "a calculated one from the Materials Project"}, "values": {"net_doping_per_cm3": [1e+18, 1e+19, 1e+20, 1e+21], "seebeck_coefficient_microvolt_per_K": {"300 K": [715, 517, 324, 164], "600 K": [838, 640, 443, 254], "900 K": [890, 692, 494, 298]}, "seebeck_coefficient_with_scattering_by_density_of_states_microvolt_per_K": {"300 K": [623, 426, 233, 75], "600 K": [742, 544, 347, 165], "900 K": [816, 617, 420, 229]}, "conductivity_over_relaxation_time_1e18_per_ohm_m_s": {"300 K": [0.0096, 0.096, 0.95, 8.9], "600 K": [0.0077, 0.077, 0.77, 7.4], "900 K": [0.0063, 0.063, 0.63, 6.1]}, "fermi_level_below_the_valence_band_top_eV": {"300 K": [-0.14, -0.08, -0.02, 0.06], "600 K": [-0.36, -0.24, -0.12, 0.0], "900 K": [-0.61, -0.43, -0.25, -0.07]}, "conductivity_mass_in_electron_masses": {"300 K": [2.9, 2.9, 3.0, 3.2], "600 K": [3.6, 3.6, 3.7, 3.8], "900 K": [4.5, 4.5, 4.5, 4.6]}, "seebeck_mass_in_electron_masses": {"300 K": [5.6, 5.6, 5.7, 6.9], "600 K": [7.2, 7.2, 7.3, 7.5], "900 K": [7.2, 7.2, 7.2, 7.2]}, "highest_power_factor_over_relaxation_time_1e10_W_per_m_K2_s": {"300 K": 24, "600 K": 47, "900 K": 54}, "doping_at_that_power_factor_per_cm3": {"300 K": 1e+21, "600 K": 1e+21, "900 K": 1e+21}, "seebeck_coefficient_at_that_power_factor_microvolt_per_K": {"300 K": 164, "600 K": 254, "900 K": 298}, "gap_of_these_bands_eV": 7.85}, "ground_state": {"method": "r²SCAN", "program": "dft", "energy_above_hull_meV_per_atom": 48, "magnetic_order": "none"}, "notes_on_the_results": {"notes": ["The bands have a gap of 7.85 eV, against a gap of 8.00 eV without spin–orbit coupling.", "Within 0.3 eV of their top, the valence bands have maxima at Γ (one valley, shared by 2 bands) and at R (one valley, shared by 2 bands, 0.06 eV lower). Valleys with a barrier of under 15 meV between them count as one.", "The highest power factor is sought among the dopings of 10¹⁷ to 10²¹ per cm³ that give the coefficient the carriers' own sign, and leave the Fermi level within 0.5 eV of the gap. At 300, 600 and 900 K it is still rising at one of those limits.", "The remaining notes are on the crystal's structure and ground state.", "Another structure of this formula, one from Alexandria in space group R-3m, lies 47 meV per atom below the crystal."]}, "run_times": {"this_property": ["r²SCAN+SOC single point with band energies, 3 runs (5 atoms, 128 k-points): from 7 s (bands at 8 k-points) to 12 s (bands at 71 k-points) on 4 vCPUs (Intel Xeon), summing to 28 s.", "BoltzTraP2, band interpolation and Boltzmann transport (5 atoms, 7 bands, 83 irreducible k-points): 6 s on 4 vCPUs (AMD EPYC).", "BoltzTraP2, band interpolation and search for valleys (5 atoms, 7 bands, 83 irreducible k-points): 2 s on 4 vCPUs (AMD EPYC).", "Together these used 2.4 vCPU-minutes."]}}